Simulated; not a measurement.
{"formula": "AuSnSe2", "space_group": "R-3m", "property": "Bader charges", "method": {"name": "r²SCAN, with Bader's analysis of the density", "program": "our DFT code", "known_error": "In our tests on over 100 crystals, our DFT code's and VASP's mean charges of an element differed by 0.01 e in the median, and by about 0.3 e at most, in perchlorates, where our DFT code's match a calculation with all the electrons."}, "notes": ["A Bader charge is not an oxidation state: in a salt it's usually smaller, and in an alloy it also counts how the atoms share the space.", "Our own script averages the atoms' charges, and gives any maximum of the density on a bond between two like atoms of a non-metal or metalloid to those atoms.", "Electrons between the atoms, as in an electride, count as an atom's unless the density has a maximum there.", "The values leave out spin–orbit coupling."], "values": {"mean_charges_e": {"Au": 0.12, "Sn": 1.02, "Se": -0.57}, "mean_basin_volumes_Å3": {"Au": 21.6, "Sn": 20.7, "Se": 24.4}}, "structure": {"cell": {"a": 4.046, "c": 19.257}, "sites": [["Au", "3a", 0, 0, 0], ["Sn", "3b", 0, 0, 0.5], ["Se", "6c", 0, 0, 0.2539]], "relaxed_in": "r²SCAN", "starting_structure": "a calculated one from the Alexandria database"}, "ground_state": {"method": "r²SCAN", "program": "our DFT code", "energy_above_hull_meV_per_atom": 125, "magnetic_order": "none"}, "run_times": {"this_property": ["Our DFT code, r²SCAN single point with Bader charges (4 atoms, 2,560 k-points): 13 s on 4 vCPUs (AMD EPYC)."]}}